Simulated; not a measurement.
{"formula": "KPu4Br8", "space_group": "R-3m", "property": "relaxed structure and formation energy", "method": {"name": "r²SCAN+rVV10", "program": "dft", "known_error": "On compounds of Pa to Cm in our tests, with or without rVV10, it missed over 50 measured formation enthalpies by 0.07 to 0.08 eV per atom and 147 volumes by 2.2% on average."}, "notes": ["A learned potential took the relaxation's first steps, and DFT finished it. No distortion of lower symmetry was looked for, except any that an order of spins or orbitals brings, so the crystal may be unstable against one.", "The values with spin–orbit coupling rest on a further run, with no atom moved and the spins started along c. All the others leave it out. With Pa to Cm we haven't tested the coupling's effect on the formation energy against measurement, and it can differ much between functionals and between programs.", "The hull is built from a list of measured and predicted phases of these elements, in the same method. Most of those were relaxed by a learned potential and then loosely by DFT, which in a few left the potential's cell as it was.", "In our tests the cohesive energies of Th to Cm missed by up to 1 eV per atom.", "The density takes Pu's mass number as 244.", "A label such as Pu1 counts that element's sites, in the structure's order.", "The formation energy is relative to bcc K, distorted δ-Pu (not its usual form, antiferromagnetic in r²SCAN+rVV10, unlike the real metal) and solid Br₂.", "Our list of phases has no other structure of this formula, so none was compared.", "A partly filled 5f shell has several states in r²SCAN, and a calculation can end in one that is up to 0.1 eV per atom above the lowest, with another gap and another ranking of the magnetic orders. In our tests, r²SCAN put plutonium's dihalides, Pu₂Cl₅ and Pu₂Br₅ 50 to 150 meV per atom below mixtures of the metal and the trihalide. That is doubtful, since a study of the phase diagram of Pu and PuCl₃ found no lower chloride (Los Alamos report LADC-5728).", "The moments on plutonium are the spins alone, without the orbital moment, which opposes the spin and is usually as large or larger. The real moments on plutonium, and their order, may be quite different, or they may vanish. With five 5f electrons plutonium's real moment is about 1 μB at most, and with six it is zero, so a larger spin here doesn't mean a larger real moment.", "Plutonium has no stable isotope, so this crystal is radioactive.", "Its gap is called direct or indirect in the zone of the magnetic cell, which is twice as large as the crystal's primitive cell and folds its bands. r²SCAN puts the filled 5f levels of plutonium too high and the empty ones too low, so the real gap may be much wider than r²SCAN's, as it was by 1.5 to 2 eV in our tests of three dioxides.", "Its two gaps alone don't show whether spin–orbit coupling has inverted the bands.", "r²SCAN+rVV10 can choose the wrong magnetic order, or give one to a crystal that really has none."], "caution": "Some of these results are doubtful; see the notes after them.", "values": {"formation_energy_eV_per_atom": -1.745, "energy_above_hull_meV_per_atom": 26, "cohesive_energy_eV_per_atom": 3.87, "band_gap_eV": 0.13, "gap_is_direct": true, "least_direct_gap_eV": 0.13, "density_g_per_cm3": 6.31, "volume_Å3_per_atom": 33.49, "magnetic_order": "antiferromagnetic", "kind_of_order_is_decided_in_this_method": false, "net_moment_μB_per_formula_unit": 0.0, "formation_energy_with_spin_orbit_eV_per_atom": -1.687, "band_gap_with_spin_orbit_eV": 0.08, "dimensions_of_bonding": 3, "is_polar": false, "nearest_neighbours_Å": {"Pu–Br": 2.98, "K–Br": 3.2}, "neighbours": {"K": "6 Br at 3.20 Å", "Pu1": "6 Br at 2.98 Å [PuBr₆ octahedron, angles 78 to 102°]", "Pu2": "6 Br (2 at 2.98 and 4 at 3.01 Å) [PuBr₆ octahedron, angles 79 to 101°]", "Br1": "3 Pu at 2.98 Å", "Br2": "3 Pu (1 at 2.98 and 2 at 3.01 Å) and 1 K at 3.20 Å"}, "shortest_distances_of_other_pairs_Å": {"Pu–Pu": 3.8}, "lowest_mixture_of_other_formulas": [{"formula": "Pu3Br7", "space_group": "P6_3mc", "share_of_atoms": 0.604, "formation_energy_eV_per_atom": -1.907, "structure_is_from": "Alexandria"}, {"formula": "K2PuBr5", "space_group": "Pnma", "share_of_atoms": 0.308, "formation_energy_eV_per_atom": -2.012, "structure_is_by_analogy": true}, {"formula": "Pu", "share_of_atoms": 0.088}], "energy_above_that_mixture_meV_per_atom": 26}, "structure": {"cell": {"a": 7.609, "c": 26.054}, "sites": [["K", "3a", 0, 0, 0], ["Pu", "3b", 0, 0, 0.5], ["Pu", "9d", 0.5, 0, 0.5], ["Br", "6c", 0, 0, 0.2441], ["Br", "18h", 0.1649, 0.8351, 0.5783]], "relaxed_in": "r²SCAN+rVV10", "before_relaxation": {"source": "a calculated one from the Alexandria database", "space_group": "R-3m", "cell": {"a": 7.825, "c": 26.27}, "sites": [["K", "3a", 0, 0, 0], ["Pu", "3b", 0, 0, 0.5], ["Pu", "9d", 0.5, 0, 0.5], ["Br", "6c", 0, 0, 0.2407], ["Br", "18h", 0.1657, 0.8343, 0.5751]]}}, "notes_on_the_results": {"notes": ["Through its 6 Br, each Pu shares edges with 6 Pu. That count leaves out K.", "The magnetic order is undecided, since the lowest states are too close to rank with confidence."]}, "run_times": {"relaxation_and_ground_state": ["The learned potential PET-OMat, first guess at the structure, which DFT may not use (13 atoms): 8 s on 4 vCPUs (Intel Xeon).", "r²SCAN+rVV10 single point, 4 runs (13 atoms, spin-polarised): from 86 s (50 k-points, light settings) to 2.4 min (25 k-points) on 4 vCPUs (Intel Xeon), summing to 7.1 min.", "r²SCAN+rVV10 single point, 12 runs (spin-polarised): from 21 s (26 atoms, 25 k-points, light settings) to 4.7 min (26 atoms, 32 k-points, light settings) on 16 vCPUs, summing to 25 min.", "r²SCAN+rVV10 relaxation (13 atoms, 50 k-points, spin-polarised, 7 steps): 3.0 min on 16 vCPUs (Intel Xeon).", "r²SCAN+rVV10 single point with band energies, 3 runs (26 atoms, spin-polarised): from 2.2 min (16 k-points, bands at 6 k-points) to 2.5 min (50 k-points, bands at 24 k-points) on 16 vCPUs (Intel Xeon), summing to 7.1 min.", "r²SCAN+rVV10+SOC single point with band energies, 2 runs (26 atoms, 16 k-points): 14 min (bands at 6 k-points) and 64 min (with a search for the band edges over many further k-points) on 16 vCPUs (Intel Xeon).", "Together these used 31 vCPU-hours."]}}